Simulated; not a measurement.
{"formula": "LiLuP2S6", "space_group": "C2/c", "property": "refractive index and optical absorption", "method": {"name": "r²SCAN+rVV10 by independent particles, moved to HSE06's gap, without excitons, local fields, phonons or spin–orbit coupling", "program": "dft", "known_error": "In our tests on 54 crystals with direct gaps over 1.2 eV, it missed the refractive index measured below the gap by 3% on average, while Abbe numbers were about a quarter too high, and absorption near the edge was often only half the measured."}, "notes": ["Local fields would lower the index and the absorption most for light polarised perpendicular to its layers. In our tests on four layered semiconductors, that index less the one within the layers was 0.2 to 0.6 too high, so a large birefringence may be half the real one, and a small one many times too small or of the wrong sign.", "The onsets share the error of HSE06's gap. In our tests on 150 semiconductors to which it gave 1 to 4 eV, HSE06 missed the measured gap by 0.3 eV on average, and was up to about 1 eV too narrow in ionic ones.", "Coordinates of k are in the reciprocal axes of the conventional cell.", "The remaining notes are on the crystal's structure and ground state.", "The gap in r²SCAN+rVV10 is typically 20 to 30% too narrow, by our tests."], "values": {"refractive_index_at_long_wavelengths": 2.26, "electronic_permittivity": 5.12, "refractive_index_at_589_nm": 2.35, "refractive_index_at_589_nm_by_polarisation": {"at 38° from c": 2.27, "at 42° from a": 2.36, "along b": 2.43}, "birefringence_at_long_wavelengths": 0.144, "birefringence_at_589_nm": 0.159, "abbe_number": 19, "onset_of_direct_absorption_at_1_per_μm_eV": 4.09, "onset_above_band_gap_eV": 0.3, "onset_of_direct_absorption_at_10_per_μm_eV": 4.36, "direct_absorption_at_589_nm_per_μm": 0, "efficiency_of_an_ideal_solar_cell_0.5_μm_thick_by_direct_absorption_percent": 0.0}, "structure": {"cell": {"a": 7.022, "b": 10.938, "c": 11.721, "beta": 94.63}, "sites": [["Li", "4e", 0, 0.1431, 0.25], ["Lu", "4e", 0, 0.505, 0.25], ["P", "8f", 0.1459, 0.1733, 0.7191], ["S", "8f", 0.1621, 0.3268, 0.6231], ["S", "8f", 0.1683, 0.0202, 0.6232], ["S", "8f", 0.1711, 0.3265, 0.1372]], "relaxed_in": "r²SCAN+rVV10", "starting_structure": "a guess, made by putting other elements into another crystal's structure, and relaxing or resizing it with learned potentials"}, "ground_state": {"method": "r²SCAN+rVV10", "program": "dft", "energy_above_hull_meV_per_atom": 0, "magnetic_order": "none"}, "notes_on_the_results": {"notes": ["Every transition is moved up by 0.72 eV, which makes the least direct gap 4.02 eV, as in HSE06. The band gap in HSE06 is 3.79 eV, and without phonons nothing is absorbed between the two.", "The transition across r²SCAN+rVV10's least direct gap, at a point near k = (0.1, 1, −0.46), is weak: its Kane energy 2|p|²/m is 0.05 eV, as a mean over polarisations. The first transition at that point whose mean Kane energy is 1 eV or more lies 0.58 eV higher.", "The polarisations' onsets lie close together: their spread, from where one reaches 1 per μm to where all do, is 0.07 eV.", "Up to 11 eV, the mean ε₂, smoothed by 0.1 eV, has peaks of 7.1 at 5.8 eV and 8.4 at 9.3 eV."]}, "run_times": {"this_property": ["HSE06 single point with band energies (20 atoms, 18 k-points, bands at 9 k-points): 43 s on 16 vCPUs (Intel Xeon).", "r²SCAN+rVV10 single point with independent-particle optics (20 atoms, 45 k-points, 168 bands, k·p interpolation between the k-points): 37 s on 16 vCPUs (Intel Xeon).", "r²SCAN+rVV10 single point with independent-particle optics (20 atoms, 45 k-points, 1 k-point for the optics, 49 empty bands): 20 s on 16 vCPUs (Intel Xeon).", "Together these used 27 vCPU-minutes."]}}